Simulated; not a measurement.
{"material": "SrZr₀.₇₅Sn₀.₂₅O₃/BaSnO₃ on BaSnO₃(001)", "family": "junctions of perovskite oxides", "design": {"substrate": "BaSnO3", "face": "001", "first": "SrZr0.75Sn0.25O3", "second": "BaSnO3"}, "junction": "SrZr₀.₇₅Sn₀.₂₅O₃/BaSnO₃ on BaSnO₃(001)", "structure": "perovskite", "substrate": "BaSnO₃", "face": "(001)", "method": {"program": "dft", "version": "0.2.0 for most permittivities and relaxations of superlattices", "settings": "PAW at 520 eV. Each layer is relaxed in r²SCAN as a strained bulk crystal. Its band edges are those of a dielectric-dependent hybrid, which is PBE0 with its share of exact exchange set once to the inverse of the layer's electronic permittivity in r²SCAN. r²SCAN adds the shifts from a finer k-mesh and from spin–orbit coupling. The potentials at the atoms of an r²SCAN superlattice line up the two layers, whose middles are held while the interfaces relax, and the barriers are the mean of its two interfaces'."}, "check_against_measurements": {"summary": "The barrier for holes was compared with five measured junctions (Schafranek et al., 2011; Treske et al., 2015; Baniecki et al., 2017; Kim et al., 2019; Hoffmann et al., 2026), which are too few for a verdict. Two of the five are photoemission values that their authors think 0.3 and 0.4 eV too small, and two more junctions were left out since laboratories disagree. Its mean error was 0.58 eV in a value, more than the measured values' mean size of 0.34 eV, and 0.43 eV in a change between two junctions, which beats predicting no change (0.73 eV) only through one of the five. Two barriers calculated as 1.1 eV were measured as 0.16 and 0.30 eV, and one calculated as −0.54 eV as 0.15 eV. HSE06, which hadn't been chosen beforehand, did better on the same five, with 0.37 eV in a value and 0.16 eV in a change. The barrier for electrons did worse than predicting no change, with a mean error of 1.2 eV on six junctions, whose values were derived from valence offsets and gaps, or from tunnelling fits that their authors call underestimates (Kim et al., 2017 and 2019; Cho et al., 2021). Alloys and the gaps are unchecked.", "properties": {"barrier for holes": {"bar": "missed, with too few cases, an error in a change of 0.43 eV, against a bar of 0.35 and 0.73 for predicting no change, and an error in a value of 0.58 eV, against a bar of 0.17", "least_change_taken_as_resolved": "0.75 eV"}}, "failed": {"barrier for electrons": "an error in a change of 0.83 eV, against a bar of 0.13 and 0.27 for predicting no change"}}, "warnings": "An alloy is one small ordered cell, the interfaces are undoped, and the atoms don't vibrate. Whether a layer could be grown, or would relax its strain, separate or take another structure, is untested. Each bulk layer keeps a centre of inversion, so a ferroelectric is calculated unpolarised. The superlattice's free planes can polarise. In five junctions with a titanate, barring their moves in the plane changed the r²SCAN line-up by up to 0.05 eV. Relaxed in the DFT code's r²SCAN, eleven alloys' lattice constants lay from 0.1% below to 0.8% above the interpolated ones, so an alloy's strains can be out by that much. Two B cations in equal amounts are in rock-salt order, whose gap may be far from a random alloy's. The layers share an AO plane at one interface and a BO₂ plane at the other, and the barriers are the mean of the two. Those planes leave no charge even where the cations' valences differ, so any electron gas is left out.", "definitions": "The barrier for electrons is the second layer's conduction edge less the first's, and that for holes is the first's valence edge less the second's. Of the four methods, the last is the result, and the only one that the check against measurements speaks of. The substrate only sets the lattice in the plane. Strain is positive under tension, against a lattice that in an alloy is interpolated linearly between calculated ones.", "barriers_from_the_first_layer_into_the_second_eV": {"r²SCAN": {"electrons": -2.827, "holes": -0.021}, "HSE06": {"electrons": -3.008, "holes": 0.061}, "dielectric-dependent hybrid": {"electrons": -3.091, "holes": -0.027}, "that hybrid with spin–orbit coupling": {"electrons": -3.083, "holes": -0.032}}, "calculated_alignment": "between straddling and staggered, as one barrier is under 0.1 eV", "layers": [{"material": "SrZr₀.₇₅Sn₀.₂₅O₃", "is_an_ordered_model_of_an_alloy": true, "strains_along_the_cell_vectors_in_the_plane_percent": [0.9, 0.9], "principal_strains_in_the_plane_percent": [0.9, 0.9], "strain_along_the_growth_percent": -0.62, "mean_bonds_A": {"Zr–O": 2.101, "Sn–O": 2.079}, "mean_B_O_B_angles_degrees": {"in the plane": 158.3, "across the plane": 155.8}, "electronic_permittivity_r2scan": 4.14, "share_of_exact_exchange": 0.242, "orbitals_of_the_edges_r2scan": {"valence": {"O 2p": 0.989}, "conduction": {"O 2p": 0.016, "Zr 4d": 0.979}}, "gap_eV": {"r²SCAN": 4.414, "HSE06": 5.461, "dielectric-dependent hybrid": 6.148, "that hybrid with spin–orbit coupling": 6.146}, "structure_before_relaxing_A": {"symbols": ["O", "O", "O", "O", "O", "O", "O", "O", "O", "O", "O", "O", "Zr", "Zr", "Zr", "Sn", "Sr", "Sr", "Sr", "Sr"], "cell": [[5.842, 0.0, 0.0], [0.0, 5.842, 0.0], [0.0, 0.0, 8.144193]], "positions": [[1.31445, 1.60655, -0.203612], [4.23545, 1.31445, 0.203612], [1.60655, 4.52755, -0.203612], [4.52755, 4.23545, 0.203612], [0.292089, 0.0, 2.036048], [2.628911, 2.921, 2.036048], [1.31445, 1.60655, 4.275709], [4.23545, 1.31445, 3.868484], [1.60655, 4.52755, 4.275709], [4.52755, 4.23545, 3.868484], [-0.292089, 0.0, 6.108145], [3.213089, 2.921, 6.108145], [0.0, 0.0, 0.0], [2.921, 2.921, 0.0], [0.0, 0.0, 4.072096], [2.921, 2.921, 4.072096], [2.921, 0.0, 2.036048], [0.0, 2.921, 2.036048], [2.921, 0.0, 6.108145], [0.0, 2.921, 6.108145]]}, "structure_after_relaxing_A": {"symbols": ["O", "O", "O", "O", "O", "O", "O", "O", "O", "O", "O", "O", "Zr", "Zr", "Zr", "Sn", "Sr", "Sr", "Sr", "Sr"], "cell": [[5.842, 0.0, 0.0], [-0.0, 5.842, 0.0], [0.0039, 0.005554, 8.137216]], "positions": [[1.264339, 1.668442, 7.827503], [4.181, 1.260486, 0.303953], [1.664901, 4.587068, 7.833264], [4.581561, 4.179112, 0.309713], [0.428459, 0.101548, 2.037155], [2.498278, 3.011111, 2.052479], [1.322676, 1.621376, 4.382837], [4.22343, 1.320781, 3.763274], [1.62247, 4.526774, 4.373942], [4.523225, 4.226178, 3.754379], [5.417442, -0.095994, 6.100061], [3.347623, 2.836443, 6.084737], [0.0, -0.0, 0.0], [2.921, 2.921, 0.0], [0.00195, 0.002777, 4.068608], [2.92295, 2.923777, 4.068608], [2.95034, -0.155241, 2.052337], [-0.036261, 2.770833, 2.048317], [2.895561, 0.160795, 6.084879], [0.040161, 3.076721, 6.0889]]}}, {"material": "BaSnO₃", "is_an_ordered_model_of_an_alloy": false, "strains_along_the_cell_vectors_in_the_plane_percent": [0.0, 0.0], "principal_strains_in_the_plane_percent": [0.0, 0.0], "strain_along_the_growth_percent": 0.01, "mean_bonds_A": {"Sn–O": 2.066}, "mean_B_O_B_angles_degrees": {"in the plane": 180.0, "across the plane": 180.0}, "electronic_permittivity_r2scan": 4.35, "share_of_exact_exchange": 0.23, "orbitals_of_the_edges_r2scan": {"valence": {"O 2p": 1.0}, "conduction": {"O 2s": 0.264, "Sn 5s": 0.685, "Ba 5s": 0.006, "Ba 6s": 0.045}}, "gap_eV": {"r²SCAN": 1.566, "HSE06": 2.514, "dielectric-dependent hybrid": 3.029, "that hybrid with spin–orbit coupling": 3.031}, "structure_before_relaxing_A": {"symbols": ["O", "O", "O", "O", "O", "O", "O", "O", "O", "O", "O", "O", "Sn", "Sn", "Sn", "Sn", "Ba", "Ba", "Ba", "Ba"], "cell": [[5.842, 0.0, 0.0], [0.0, 5.842, 0.0], [0.0, 0.0, 8.262]], "positions": [[1.31445, 1.60655, -0.206546], [4.23545, 1.31445, 0.206546], [1.60655, 4.52755, -0.206546], [4.52755, 4.23545, 0.206546], [0.292106, 0.0, 2.0655], [2.628894, 2.921, 2.0655], [1.31445, 1.60655, 4.337546], [4.23545, 1.31445, 3.924454], [1.60655, 4.52755, 4.337546], [4.52755, 4.23545, 3.924454], [-0.292106, 0.0, 6.1965], [3.213106, 2.921, 6.1965], [0.0, 0.0, 0.0], [2.921, 2.921, 0.0], [0.0, 0.0, 4.131], [2.921, 2.921, 4.131], [2.921, 0.0, 2.0655], [0.0, 2.921, 2.0655], [2.921, 0.0, 6.1965], [0.0, 2.921, 6.1965]]}, "structure_after_relaxing_A": {"symbols": ["O", "O", "O", "O", "O", "O", "O", "O", "O", "O", "O", "O", "Sn", "Sn", "Sn", "Sn", "Ba", "Ba", "Ba", "Ba"], "cell": [[5.842, 0.0, 0.0], [0.0, 5.842, 0.0], [0.0, 0.0, 8.262715]], "positions": [[1.460458, 1.460565, 8.26254], [4.381458, 1.460435, 0.000175], [1.460542, 4.381565, 8.26254], [4.381542, 4.381435, 0.000175], [0.000294, 3.1e-05, 2.065679], [2.920706, 2.921031, 2.065679], [1.460458, 1.460565, 4.131533], [4.381458, 1.460435, 4.131183], [1.460542, 4.381565, 4.131533], [4.381542, 4.381435, 4.131183], [5.841706, -3.1e-05, 6.197037], [2.921294, 2.920969, 6.197037], [0.0, 0.0, 0.0], [2.921, 2.921, 0.0], [0.0, 0.0, 4.131358], [2.921, 2.921, 4.131358], [2.921014, 0.000143, 2.065679], [-1.4e-05, 2.921143, 2.065679], [2.920986, -0.000143, 6.197037], [1.4e-05, 2.920857, 6.197037]]}}], "superlattice": {"thicknesses_A": {"BaSnO₃": 22.7, "SrZr₀.₇₅Sn₀.₂₅O₃": 26.4}, "atoms_held": [1, 3, 6, 8, 11, 14, 17, 20, 23, 26, 29, 31, 34, 36, 39, 42, 45, 48, 51, 53, 56, 59, 63, 66, 70, 73, 76, 79, 82, 85, 89, 92, 95, 98, 102, 105, 108, 111, 115, 118], "structure_before_relaxing_A": {"symbols": ["O", "O", "O", "O", "O", "O", "O", "O", "O", "O", "O", "O", "O", "O", "O", "O", "O", "O", "O", "O", "O", "O", "O", "O", "O", "O", "O", "O", "O", "O", "O", "O", "O", "Sn", "Sn", "Sn", "Sn", "Sn", "Sn", "Sn", "Sn", "Sn", "Sn", "Sn", "Ba", "Ba", "Ba", "Ba", "Ba", "Ba", "Ba", "Ba", "Ba", "Ba", "Ba", "O", "O", "O", "O", "O", "O", "O", "O", "O", "O", "O", "O", "O", "O", "O", "O", "O", "O", "O", "O", "O", "O", "O", "O", "O", "O", "O", "O", "O", "O", "O", "O", "O", "O", "O", "O", "O", "O", "O", "Zr", "Zr", "Zr", "Zr", "Zr", "Zr", "Zr", "Zr", "Zr", "Zr", "Sn", "Sn", "Sn", "Sr", "Sr", "Sr", "Sr", "Sr", "Sr", "Sr", "Sr", "Sr", "Sr", "Sr", "Sr", "Sr"], "cell": [[5.842, 0.0, 0.0], [0.0, 5.842, 0.0], [0.012675, 0.01805, 49.168418]], "positions": [[1.473133, 1.478615, 49.168243], [1.460458, 1.460565, 8.26254], [1.460458, 1.460565, 16.525255], [4.381458, 1.460435, 8.26289], [4.381458, 1.460435, 16.525605], [1.473217, 4.399616, 49.168243], [1.460542, 4.381565, 8.26254], [1.460542, 4.381565, 16.525255], [4.381542, 4.381435, 8.26289], [4.381542, 4.381435, 16.525605], [5.842294, 5.842031, 2.065679], [5.842294, 5.842031, 10.328394], [5.842294, 5.842031, 18.591109], [2.920706, 2.921031, 2.065679], [2.920706, 2.921031, 10.328394], [2.920706, 2.921031, 18.591109], [1.460458, 1.460565, 4.131533], [1.460458, 1.460565, 12.394248], [1.460458, 1.460565, 20.656963], [4.381458, 1.460435, 4.131183], [4.381458, 1.460435, 12.393898], [4.381458, 1.460435, 20.656613], [1.460542, 4.381565, 4.131533], [1.460542, 4.381565, 12.394248], [1.460542, 4.381565, 20.656963], [4.381542, 4.381435, 4.131183], [4.381542, 4.381435, 12.393898], [4.381542, 4.381435, 20.656613], [5.841706, 5.841969, 6.197037], [5.841706, 5.841969, 14.459752], [2.921294, 2.920969, 6.197037], [2.921294, 2.920969, 14.459752], [2.921294, 2.920969, 22.722467], [-0.0, 0.0, -0.0], [5.842, 5.842, 8.262715], [5.842, 5.842, 16.52543], [2.921, 2.921, 8.262715], [2.921, 2.921, 16.52543], [5.842, 5.842, 4.131358], [5.842, 5.842, 12.394073], [5.842, 5.842, 20.656788], [2.921, 2.921, 4.131358], [2.921, 2.921, 12.394073], [2.921, 2.921, 20.656788], [2.921014, 5.842143, 2.065679], [2.921014, 5.842143, 10.328394], [2.921014, 5.842143, 18.591109], [5.841986, 2.921143, 2.065679], [5.841986, 2.921143, 10.328394], [5.841986, 2.921143, 18.591109], [2.920986, 5.841857, 6.197037], [2.920986, 5.841857, 14.459752], [5.842014, 2.920857, 6.197037], [5.842014, 2.920857, 14.459752], [5.842014, 2.920857, 22.722467], [1.261414, 1.664276, 24.447057], [1.265314, 1.66983, 32.584273], [1.269214, 1.675384, 40.721489], [4.181975, 1.261874, 25.060723], [4.185875, 1.267428, 33.197939], [4.189775, 1.272982, 41.335155], [4.181, 1.260486, 0.303953], [1.661976, 4.582902, 24.452818], [1.665876, 4.588456, 32.590034], [1.669776, 4.59401, 40.72725], [4.582536, 4.1805, 25.066483], [4.586436, 4.186054, 33.203699], [4.590336, 4.191608, 41.340915], [4.581561, 4.179112, 0.309713], [0.429434, 0.102936, 26.793925], [0.433334, 0.10849, 34.931141], [0.437234, 0.114044, 43.068357], [2.499253, 3.012499, 26.809249], [2.503153, 3.018053, 34.946465], [2.507053, 3.023607, 43.083681], [1.323651, 1.622764, 29.139607], [1.327551, 1.628318, 37.276823], [1.331451, 1.633872, 45.414039], [4.224405, 1.322169, 28.520044], [4.228305, 1.327723, 36.65726], [4.232205, 1.333277, 44.794476], [1.623445, 4.528162, 29.130712], [1.627345, 4.533716, 37.267928], [1.631245, 4.53927, 45.405144], [4.5242, 4.227566, 28.511149], [4.5281, 4.23312, 36.648365], [4.532, 4.238674, 44.785581], [5.414517, 5.74184, 22.719615], [5.418417, 5.747394, 30.856831], [5.422317, 5.752948, 38.994047], [5.426217, 5.758502, 47.131263], [3.348598, 2.837831, 30.841507], [3.352498, 2.843385, 38.978723], [3.356398, 2.848939, 47.115939], [5.842975, 5.843388, 24.75677], [5.846875, 5.848942, 32.893986], [5.850775, 5.854496, 41.031202], [2.921975, 2.922388, 24.75677], [2.925875, 2.927942, 32.893986], [2.929775, 2.933496, 41.031202], [2.921, 2.921, -0.0], [5.844925, 5.846165, 28.825378], [5.848825, 5.851719, 36.962594], [5.852725, 5.857273, 45.09981], [2.923925, 2.925165, 28.825378], [2.927825, 2.930719, 36.962594], [2.931725, 2.936273, 45.09981], [2.951315, 5.688147, 26.809107], [2.955215, 5.693701, 34.946323], [2.959115, 5.699255, 43.083539], [5.806714, 2.772221, 26.805087], [5.810614, 2.777775, 34.942303], [5.814514, 2.783329, 43.079519], [2.892636, 0.156629, 22.704433], [2.896536, 0.162183, 30.841649], [2.900436, 0.167737, 38.978865], [2.904336, 0.173291, 47.116081], [0.041136, 3.078109, 30.84567], [0.045036, 3.083663, 38.982886], [0.048936, 3.089217, 47.120102]]}, "structure_after_relaxing_A": {"symbols": ["O", "O", "O", "O", "O", "O", "O", "O", "O", "O", "O", "O", "O", "O", "O", "O", "O", "O", "O", "O", "O", "O", "O", "O", "O", "O", "O", "O", "O", "O", "O", "O", "O", "Sn", "Sn", "Sn", "Sn", "Sn", "Sn", "Sn", "Sn", "Sn", "Sn", "Sn", "Ba", "Ba", "Ba", "Ba", "Ba", "Ba", "Ba", "Ba", "Ba", "Ba", "Ba", "O", "O", "O", "O", "O", "O", "O", "O", "O", "O", "O", "O", "O", "O", "O", "O", "O", "O", "O", "O", "O", "O", "O", "O", "O", "O", "O", "O", "O", "O", "O", "O", "O", "O", "O", "O", "O", "O", "O", "Zr", "Zr", "Zr", "Zr", "Zr", "Zr", "Zr", "Zr", "Zr", "Zr", "Sn", "Sn", "Sn", "Sr", "Sr", "Sr", "Sr", "Sr", "Sr", "Sr", "Sr", "Sr", "Sr", "Sr", "Sr", "Sr"], "cell": [[5.842, 0.0, 0.0], [0.0, 5.842, 0.0], [0.012675, 0.01805, 49.168418]], "positions": [[1.391695, 1.540401, 48.954489], [1.460458, 1.460565, 8.26254], [1.45128, 1.470411, 16.501116], [4.381458, 1.460435, 8.26289], [4.376737, 1.457654, 16.556705], [1.517823, 4.481783, 48.95269], [1.460542, 4.381565, 8.26254], [1.466487, 4.389302, 16.485879], [4.381542, 4.381435, 8.26289], [4.388729, 4.375037, 16.54572], [5.981438, 5.84852, 2.06587], [5.842294, 5.842031, 10.328394], [5.921871, 5.821865, 18.584009], [2.79859, 2.928678, 2.080613], [2.920706, 2.921031, 10.328394], [2.83474, 2.938942, 18.584809], [1.471336, 1.449529, 4.191508], [1.460458, 1.460565, 12.394248], [1.514479, 1.409214, 20.745425], [4.392243, 1.470121, 4.077115], [4.381458, 1.460435, 12.393898], [4.414153, 1.494724, 20.528656], [1.447437, 4.372879, 4.192644], [1.460542, 4.381565, 12.394248], [1.459936, 4.382446, 20.774258], [4.374211, 4.393978, 4.077655], [4.381542, 4.381435, 12.393898], [4.333379, 4.431733, 20.590365], [5.804548, 5.843631, 6.199787], [5.841706, 5.841969, 14.459752], [2.95851, 2.922101, 6.198418], [2.921294, 2.920969, 14.459752], [3.085507, 2.83235, 22.683915], [-0.018395, 0.01509, -0.017066], [5.842, 5.842, 8.262715], [5.848154, 5.842043, 16.52172], [2.921, 2.921, 8.262715], [2.914077, 2.923859, 16.52223], [5.852519, 5.843826, 4.132462], [5.842, 5.842, 12.394073], [5.833996, 5.849033, 20.645283], [2.910896, 2.923481, 4.135372], [2.921, 2.921, 12.394073], [2.9337, 2.924035, 20.647148], [2.927459, 5.844819, 2.087433], [2.921014, 5.842143, 10.328394], [2.922006, 5.846558, 18.586032], [5.836228, 2.919114, 2.085621], [5.841986, 2.921143, 10.328394], [5.840662, 2.926495, 18.573793], [2.923672, 5.842645, 6.201094], [2.920986, 5.841857, 14.459752], [5.839713, 2.921524, 6.200921], [5.842014, 2.920857, 14.459752], [5.852812, 2.942728, 22.661344], [1.250153, 1.68618, 24.646037], [1.265314, 1.66983, 32.584273], [1.26849, 1.675836, 40.72094], [4.195083, 1.2585, 24.986122], [4.185875, 1.267428, 33.197939], [4.187603, 1.272281, 41.334804], [4.317196, 1.393787, 0.131597], [1.739985, 4.643011, 24.504135], [1.665876, 4.588456, 32.590034], [1.67016, 4.596246, 40.726512], [4.610211, 4.169109, 24.996319], [4.586436, 4.186054, 33.203699], [4.59204, 4.190311, 41.341369], [4.452791, 4.329051, 0.12865], [0.394549, 0.039567, 26.798625], [0.433334, 0.10849, 34.931141], [0.429207, 0.119162, 43.069971], [2.543052, 3.04094, 26.821805], [2.503153, 3.018053, 34.946465], [2.509189, 3.02754, 43.074881], [1.326865, 1.624431, 29.11459], [1.327551, 1.628318, 37.276823], [1.304325, 1.658604, 45.390601], [4.228816, 1.320965, 28.51557], [4.228305, 1.327723, 36.65726], [4.208576, 1.318448, 44.816899], [1.628165, 4.527117, 29.144638], [1.627345, 4.533716, 37.267928], [1.645918, 4.559908, 45.381498], [4.534997, 4.220606, 28.538201], [4.5281, 4.23312, 36.648365], [4.540109, 4.225729, 44.815558], [5.611002, 5.862862, 22.676571], [5.418358, 5.753888, 30.860929], [5.422317, 5.752948, 38.994047], [5.503012, 5.810356, 47.134658], [3.350329, 2.82601, 30.846702], [3.352498, 2.843385, 38.978723], [3.27919, 2.87805, 47.097604], [5.8806, 5.821843, 24.762164], [5.846875, 5.848942, 32.893986], [5.849358, 5.854798, 41.030554], [2.913622, 2.908009, 24.777683], [2.925875, 2.927942, 32.893986], [2.930178, 2.934397, 41.02585], [2.941051, 2.940686, -0.03208], [5.843534, 5.840949, 28.831825], [5.848825, 5.851719, 36.962594], [5.858179, 5.853097, 45.102469], [2.934529, 2.929077, 28.834901], [2.927825, 2.930719, 36.962594], [2.915736, 2.93415, 45.084185], [2.949564, 5.700456, 26.782048], [2.955215, 5.693701, 34.946323], [2.955192, 5.698997, 43.085809], [5.82771, 2.774427, 26.808795], [5.810614, 2.777775, 34.942303], [5.811944, 2.778521, 43.086242], [2.949425, 0.046104, 22.610766], [2.898013, 0.162961, 30.841698], [2.900436, 0.167737, 38.978865], [2.918419, 0.133931, 47.138138], [0.044402, 3.076031, 30.842792], [0.045036, 3.083663, 38.982886], [0.017404, 3.037845, 47.14834]]}}, "run_times": ["r²SCAN relaxation of a strained layer in the DFT code, 4 runs (20 atoms): 31 to 57 s each on 16 vCPUs (AMD EPYC, Intel Xeon).", "r²SCAN bands and permittivity of a strained layer in the DFT code, 2 runs (20 atoms): 57 to 288 s each on 16 vCPUs (AMD EPYC, Intel Xeon).", "r²SCAN, HSE06, dielectric-dependent hybrid and spin–orbit levels of a strained layer in the DFT code, 2 runs (20 atoms): 113 to 202 s each on 16 vCPUs (AMD EPYC, Intel Xeon).", "r²SCAN relaxation of the superlattice (120 atoms): 229 s on 16 vCPUs (AMD EPYC)."]}